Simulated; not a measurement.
{"formula": "Cu2MgSiS4", "space_group": "Pmn2_1", "property": "barrier to an ion's migration", "of": {"ion": "Cu", "charge": 1, "mechanism": "interstitial", "path": "the easiest"}, "method": {"name": "r²SCAN in a supercell, on paths from nudged elastic bands in the learned potential PET-MAD", "program": "The DFT code, with UPET 0.3.1 and ASE 3.30 for the paths", "known_error": "For insulators' own interstitials we have compared only four barriers with measurements, and plain r²SCAN was 0.2 to 0.4 eV too low for F in three fluorites, and 0.06 for Ag in AgBr."}, "notes": ["The barrier is the least energy, above the lowest form of one isolated interstitial, at which the hops that were found join into an endless path. The energy to make the interstitial, its binding to other defects, and zero-point motion are left out.", "The supercell has 64 atoms and repeats every 11.7 Å, with the crystal's lattice held. The interstitial is made by adding Cu⁺, against a uniform background charge, so no polaron goes with it.", "The potential's own figures, the hops' lengths and the size corrections come from structures that the learned potential PET-MAD relaxed and DFT didn't. The potential was trained on r²SCAN, and has no notion of charge.", "Each energy has its own size correction, for the strain between the defect and its periodic copies, which the potential finds in a cell of 256 atoms.", "The search follows a limited number of forms and hops, and can miss a lower path.", "Fixed settings of the search for hops, unless a run says otherwise: BFGS relaxes the defect's forms to 0.015 eV/Å or for 150 steps, whichever comes first. Each hop is first relaxed halfway along, in up to 5 of the roomiest ways past the atoms in between. Only hops that may bear on a barrier, and a few more, get a band, by one of those ways. Another way gets one only if its middle lies below that band's top, so a lower way can be missed. A band starts with 5 to 9 images between its ends, and has springs of 1 eV/Å² and the improved tangent. FIRE moves it to 0.3 eV/Å or for 25 steps, and then, with its top image climbing and looser limits for the others, to 0.04 eV/Å or for 80 steps. A band that passes a resting place is split there. A top image that hasn't settled is then moved on its own, by BFGS. A hop is given up if its ends relax to other places, if over 0.12 eV/Å is left on its top image, or if an atom jumps over 2.2 Å between images. In a larger cell BFGS relaxes each form and saddle to 0.01 eV/Å or for 110 steps, with a saddle kept from moving along its band. Any band still running 120 minutes into the search is stopped, and so is any relaxation at 180 minutes.", "Fixed settings of DFT's correction of a hop: it takes up to 10 quasi-Newton steps, which start from the potential's force constants and move no atom over 0.2 Å. They end once the next is predicted to change the energy by under 0.02 eV, or 0.06 after the last that is allowed, and that change is added. A saddle whose first forces reach 0.15 eV/Å (rms) is also tested by a step off it, if any step is left.", "The remaining notes are on the crystal's structure and ground state.", "r²SCAN puts Cu's and Ag's filled d levels too high, so such a compound's gap is typically 0.6 to 1.1 eV too narrow, and can close."], "structure": {"cell": {"a": 7.543, "b": 6.406, "c": 6.17}, "sites": [["Cu", "4b", 0.2479, 0.1766, 0], ["Mg", "2a", 0, 0.3439, 0.4897], ["Si", "2a", 0, 0.678, 0.9919], ["S", "2a", 0, 0.3587, 0.889], ["S", "2a", 0, 0.6953, 0.3389], ["S", "4b", 0.2284, 0.8379, 0.8691]], "relaxed_in": "r²SCAN", "starting_structure": "a measured one from the Crystallography Open Database"}, "values": {"barrier_eV": 0.13, "path_crosses_the_crystal": "along c", "hops_calculated_in_DFT": [{"between": "form B and form D", "length_Å": 0.93, "saddle_above_the_lowest_form_eV": 0.11}, {"between": "form C and form B", "only_turns_in_place": true, "atoms_move_by_Å": [1.11, 0.76], "saddle_above_the_lowest_form_eV": 0.11}, {"between": "form A and form C", "atoms_move_in_step": false, "atoms_move_by_Å": [2.2, 1.11], "saddle_above_the_lowest_form_eV": 0.12}, {"between": "form A and form B", "atoms_move_by_Å": [2.42, 2.08], "saddle_above_the_lowest_form_eV": 0.13}, {"between": "form C and form D", "atoms_move_by_Å": [2.1, 1.66, 0.93], "saddle_above_the_lowest_form_eV": 0.15}, {"between": "form A and form B", "length_Å": 2.72, "saddle_above_the_lowest_form_eV": 0.17}], "energy_above_the_lowest_form_eV": {"form A": 0.0, "form C": 0.04, "form B": 0.06, "form D": 0.11}, "neighbours_of_the_ion_that_moves_farthest": {"at_the_limiting_saddle": "2 S at 2.16 Å, 1 more S at 2.84 Å and 2 Mg at 3.12 to 3.49 Å", "nearest_other_atom_there": "Cu at 2.38 Å", "nearest_S_there_had_they_not_moved": "1.97 to 2.02 Å"}, "size_correction_in_the_barrier_eV": -0.03, "by_the_learned_potential_alone": {"barrier_eV": 0.15, "energies_along_the_limiting_hop_without_size_correction_eV": [0.0, 0.03, 0.08, 0.15, 0.15, 0.16, 0.18, 0.08, 0.03], "limiting_hop_bows_by_Å": 0.4}}, "ground_state": {"method": "r²SCAN", "program": "dft", "energy_above_hull_meV_per_atom": 2, "magnetic_order": "none"}, "notes_on_the_results": {"notes": ["As the potential relaxes it, without DFT, the interstitial can rest in several forms. Form A is at (0.24, 0.50, 0.30), with 3 S at 2.25 to 2.30 Å and 2 Si at 2.64 to 2.91 Å. Form B, which is 0.02 eV higher, is at (0.27, 0.08, 0.70), with 3 S at 2.17 to 2.45 Å and 1 Si at 2.74 Å. Form C, which is 0.04 eV higher, is a pair of Cu atoms 2.41 Å apart, in place of one on a site of Cu. Form D, which is 0.09 eV higher, is a pair of Cu atoms 2.36 Å apart, in place of one on a site of Cu.", "On the potential's interstitial and saddle, r²SCAN found forces of 0.05 eV/Å (rms). Relaxing them in r²SCAN moved atoms by up to 0.08 Å. That took 1 step for the interstitial and 1 step for the saddle.", "Of 40 candidate hops, the potential has a finished band for 31. With no correction for the cell's size, it has the limiting hop's top at 0.18 eV. The lowest hops that this calculation left to the potential are one from form C to form D, of 1.66 Å, with its top at 0.15 eV; one from form C to form B, in which 2 atoms move together, by 1.69 and 1.66 Å, at 0.18 eV; one from form A to form D, in which 2 atoms move together, by 2.11 and 0.93 Å, at 0.19 eV. Those with no finished band include one from form A to form D, in which 2 atoms move, by 3.37 and 0.93 Å, whose roughly relaxed middle lies at 0.20 eV.", "No barrier is given for all three directions, since one candidate hop's saddle wasn't reached or wasn't sought, and the learned potential's rough energy halfway along it leaves open that this hop gives a lower path.", "In the supercell the potential has 0.17 eV for the saddle that limits its own easiest path, and on the same structures, with no atom moved, a second potential, PET-OMat, has 0.20 eV."]}, "run_times": {"this_property": ["The learned potential PET-MAD, relaxations and nudged elastic bands for an interstitial's hops, then single points of the smaller cell in PET-OMat (65 atoms, at least 31 paths, minima and saddles relaxed again with 257 atoms): 45 min on 16 vCPUs (AMD EPYC).", "The learned potential PET-MAD, finite-difference Hessian to precondition DFT's steps, 10 runs (65 atoms): 42 to 56 s each on 4 vCPUs, summing to 8.4 min.", "r²SCAN single point, 20 runs (65 atoms, 1 k-point, charged cell): 20 to 55 s each on 4 vCPUs (AMD EPYC), summing to 10 min.", "Together these used 13 vCPU-hours."]}}